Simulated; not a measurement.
{"formula": "FrNa2PS4", "space_group": "I-42m", "property": "electric field gradients and quadrupole couplings", "method": {"name": "r²SCAN+rVV10", "program": "dft", "known_error": "In our tests on 74 crystals, 83 quadrupole couplings of various elements lay typically 10% from the measured ones, and within 25% four times in five, though small ones can be far off."}, "notes": ["The gradients are for atoms at rest. Vzz is the tensor's principal value of largest size. A coupling is the size of eQVzz/h, for the isotope's tabulated quadrupole moment Q (Stone, IAEA, INDC(NDS)-0833, 2021).", "We haven't compared a gradient at Fr with measurement, so the known error doesn't cover it.", "The values leave out spin–orbit coupling.", "The remaining notes are on the crystal's structure and ground state.", "Nearly all the compounds of Fr from which the hull is built are copies of like elements' compounds, so a missing competing phase is likelier than usual.", "The gap in r²SCAN+rVV10 is typically 20 to 30% too narrow, by our tests."], "structure": {"cell": {"a": 7.092, "c": 8.705}, "sites": [["Fr", "2a", 0, 0, 0], ["Na", "4d", 0, 0.5, 0.25], ["P", "2b", 0, 0, 0.5], ["S", "8i", 0.1691, 0.1691, 0.3673]], "relaxed_in": "r²SCAN+rVV10", "starting_structure": "a guess, made by putting other elements into another crystal's structure, with its cell estimated from like compounds, by learned potentials and a fit to DFT's volumes"}, "values": {"sites": {"Fr": {"Vzz_1e21_V_per_m2": -7.96, "asymmetry": 0.0}, "Na": {"Vzz_1e21_V_per_m2": 1.05, "asymmetry": 0.0, "Vzz_axis": "along c", "isotope": "23Na", "quadrupole_coupling_size_MHz": 2.64, "highest_NQR_line_MHz": 1.32}, "P": {"Vzz_1e21_V_per_m2": 0.067, "asymmetry": 0.0}, "S": {"Vzz_1e21_V_per_m2": 19.4, "asymmetry": 0.09, "isotope": "33S", "quadrupole_coupling_size_MHz": 32.5, "highest_NQR_line_MHz": 16.3}}}, "ground_state": {"method": "r²SCAN+rVV10", "program": "dft", "energy_above_hull_meV_per_atom": 35, "magnetic_order": "none"}, "run_times": {"this_property": ["r²SCAN+rVV10 single point with electric field gradients (8 atoms, 192 k-points): 17 s on 4 vCPUs (Intel Xeon)."]}}